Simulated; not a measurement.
{"formula": "KNaPdCl6", "space_group": "P312", "property": "Bader charges", "method": {"name": "r²SCAN+rVV10, with Bader's analysis of the density", "program": "our DFT code", "known_error": "In our tests on over 100 crystals, our DFT code's and VASP's mean charges of an element differed by 0.01 e in the median, and by about 0.3 e at most, in perchlorates, where our DFT code's match a calculation with all the electrons."}, "notes": ["A Bader charge is not an oxidation state: in a salt it's usually smaller, and in an alloy it also counts how the atoms share the space.", "Our own script averages the atoms' charges, and gives any maximum of the density on a bond between two like atoms of a non-metal or metalloid to those atoms.", "The remaining notes are on the crystal's structure and ground state.", "In our tests on compounds of Rh, Ir, Pd, Pt or Au with oxygen or a halogen, the gap in r²SCAN+rVV10 was typically 30 to 50% narrower than HSE06's, which may itself be too wide."], "structure": {"cell": {"a": 6.687, "c": 6.433}, "sites": [["K", "1a", 0, 0, 0], ["Na", "1d", "1/3", "2/3", 0.5], ["Pd", "1f", "2/3", "1/3", 0.5], ["Cl", "6l", 0.3887, 0.0457, 0.7111]], "relaxed_in": "r²SCAN+rVV10", "starting_structure": "a calculated one from the Alexandria database"}, "values": {"mean_charges_e": {"K": 0.88, "Na": 0.88, "Pd": 1.08, "Cl": -0.47}, "mean_basin_volumes_Å3": {"K": 21.7, "Na": 8.9, "Pd": 12.6, "Cl": 32.7}}, "ground_state": {"method": "r²SCAN+rVV10", "program": "our DFT code", "energy_above_hull_meV_per_atom": 78, "magnetic_order": "none"}, "notes_on_the_results": {"notes": ["The basins leave out 4% of the cell, where the density is under 0.001 electrons per bohr³."]}, "run_times": {"this_property": ["Our DFT code, r²SCAN+rVV10 single point with Bader charges (9 atoms, 192 k-points): 34 s on 4 vCPUs (Intel Xeon)."]}}